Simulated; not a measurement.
{"formula": "DyZn5", "space_group": "P6/mmm", "property": "Bader charges", "method": {"name": "r²SCAN, with Bader's analysis of the density", "program": "our DFT code", "known_error": "In our tests on ten compounds of lanthanides with 4f in the core, our DFT code's charge on the lanthanide was 0.03 to 0.08 e higher than VASP's, and no other element's differed by more."}, "notes": ["A Bader charge is not an oxidation state: in a salt it's usually smaller, and in an alloy it also counts how the atoms share the space.", "Our own script averages the atoms' charges, and gives any maximum of the density on a bond between two like atoms of a non-metal or metalloid to those atoms.", "Electrons between the atoms, as in an electride, count as an atom's unless the density has a maximum there.", "The remaining notes are on the crystal's structure and ground state.", "Dy is calculated as trivalent, with its 4f electrons held in the core, so their moment and levels are left out. Its PAW file is pslibrary's, regenerated with an added f projector that was set by agreement with VASP."], "caution": "The crystal's structure or ground state is in some doubt; see the notes after the results.", "structure": {"cell": {"a": 5.257, "c": 4.123}, "sites": [["Dy", "1a", 0, 0, 0], ["Zn", "2c", "1/3", "2/3", 0], ["Zn", "3g", 0.5, 0, 0.5]], "relaxed_in": "r²SCAN", "starting_structure": "a calculated one from the Materials Project"}, "values": {"mean_charges_e": {"Dy": 1.53, "Zn": -0.31}, "mean_basin_volumes_Å3": {"Dy": 17.9, "Zn": 16.2}}, "ground_state": {"method": "r²SCAN", "program": "our DFT code", "energy_above_hull_meV_per_atom": 0, "magnetic_order_without_4f_moments": "none"}, "notes_on_the_results": {"notes": ["The remaining notes are on the crystal's structure and ground state.", "Learned potentials relaxed some other structures of this formula and put them higher, and DFT didn't calculate them, so one may still be lower."]}, "run_times": {"this_property": ["Our DFT code, r²SCAN single point with Bader charges (6 atoms, 1,200 k-points): 26 s on 4 vCPUs (AMD EPYC)."]}}